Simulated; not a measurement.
{"formula": "Ca3HgBr8", "space_group": "R-3m", "property": "relaxed structure and formation energy", "method": {"name": "r²SCAN+rVV10", "program": "dft", "known_error": "On layered crystals in our tests, it missed measured formation enthalpies by 0.08 eV per atom and volumes by 1.9% on average. Its competing phases and elements may have used any of our builds. Put on one zero, their energies agreed within 0.13 meV per atom in nine of ten, but about one magnetic run in fifty ended in another state."}, "notes": ["The values with spin–orbit coupling rest on a further run, with no atom moved. All the others leave it out.", "The hull is built from a list of measured and predicted phases of these elements, in the same method. Most of those were relaxed by a learned potential and then loosely by DFT, which in a few left the potential's cell as it was.", "A label such as Br1 counts that element's sites, in the structure's order.", "The formation energy is relative to fcc Ca, solid Hg and solid Br₂.", "Our list of phases has no other structure of this formula, so none was compared.", "The gap of a halide in r²SCAN+rVV10 is typically 25 to 35% too narrow, by our tests."], "structure": {"cell": {"a": 8.34, "c": 18.828}, "sites": [["Ca", "9d", 0.5, 0, 0.5], ["Hg", "3b", 0, 0, 0.5], ["Br", "6c", 0, 0, 0.25], ["Br", "18h", 0.1637, 0.8363, 0.584]], "relaxed_in": "r²SCAN+rVV10", "before_relaxation": {"source": "a calculated one from the Alexandria database", "space_group": "C2/m", "cell": {"a": 14.607, "b": 8.485, "c": 8.522, "beta": 125.34}, "sites": [["Ca", "2a", 0, 0, 0], ["Ca", "4f", 0.25, 0.25, 0.5], ["Hg", "2b", 0, 0.5, 0], ["Br", "4i", 0.2438, 0, 0.2605], ["Br", "4i", 0.2576, 0, 0.7451], ["Br", "8j", 0.0042, 0.2535, 0.2381]]}}, "values": {"formation_energy_eV_per_atom": -1.843, "energy_above_hull_meV_per_atom": 17, "cohesive_energy_eV_per_atom": 3.45, "band_gap_eV": 2.12, "gap_is_direct": false, "least_direct_gap_eV": 2.14, "density_g_per_cm3": 4.22, "volume_Å3_per_atom": 31.5, "magnetic_order": "none", "formation_energy_with_spin_orbit_eV_per_atom": -1.837, "band_gap_with_spin_orbit_eV": 2.09, "least_direct_gap_with_spin_orbit_eV": 2.09, "dimensions_of_bonding": 2, "is_polar": false, "nearest_neighbours_Å": {"Hg–Br": 2.84, "Ca–Br": 2.87}, "neighbours": {"Ca": "6 Br (2 at 2.87 and 4 at 2.90 Å) [CaBr₆ octahedron, angles 86 to 94°]", "Hg": "6 Br at 2.84 Å [HgBr₆ octahedron]", "Br1": "3 Ca at 2.87 Å", "Br2": "1 Hg at 2.84 Å and 2 Ca at 2.90 Å"}, "lowest_mixture_of_other_formulas": [{"formula": "CaBr2", "space_group": "R-3m", "share_of_atoms": 0.75, "formation_energy_eV_per_atom": -2.298, "structure_is_from": "Alexandria"}, {"formula": "HgBr2", "space_group": "Cmc2_1", "share_of_atoms": 0.25, "formation_energy_eV_per_atom": -0.542, "structure_is_from": "the Materials Project"}], "energy_above_that_mixture_meV_per_atom": 17}, "notes_on_the_results": {"notes": ["DFT reaches this structure both by itself and after a learned potential has taken the relaxation's first steps. No distortion of lower symmetry was looked for, except any that an order of spins or orbitals brings, so the crystal may be unstable against one.", "The crystal's relaxation began in space group C2/m with 12 atoms in the primitive cell, and ended within 0.03 Å of the higher symmetry of space group R-3m.", "Through its 6 Br, Ca shares edges with 4 Ca and 2 Hg. Through its 6 Br, Hg shares edges with 6 Ca.", "The strongest bonds, judged by their lengths, form layers, and the shortest contact between those is Br–Br at 3.92 Å.", "The CaBr₂ in the mixture lies 7 meV per atom below a measured form, which is in space group Pnnm (COD 4031227).", "No moments survive from a start with parallel spins.", "The band gap is indirect, from the zone-boundary point k = (0, 0.5, 1) to Γ. The least direct gap lies at Γ. Here k is in the reciprocal axes of the conventional cell."]}, "run_times": {"relaxation_and_ground_state": ["The learned potential PET-MAD, first guess at the structure, which DFT may not use (12 atoms): 13 s on 4 vCPUs (Intel Xeon).", "r²SCAN+rVV10 single point, 3 runs (12 atoms, 24 k-points): from 11 s to 27 s (spin-polarised) on 4 vCPUs (Intel Xeon), summing to 61 s.", "r²SCAN+rVV10 relaxation, 3 runs (12 atoms): from 8 s (105 k-points, 2 steps) to 20 s (16 k-points, 5 steps) on 16 vCPUs (Intel Xeon), summing to 42 s.", "r²SCAN+rVV10 relaxation (12 atoms, 16 k-points, 5 steps): 21 s on 4 vCPUs (Intel Xeon).", "r²SCAN+rVV10 single point with band energies, 2 runs (12 atoms, 24 k-points): 10 s (bands at 35 k-points) and 16 s (bands at 76 k-points) on 16 vCPUs (Intel Xeon).", "r²SCAN+rVV10+SOC single point with band energies (12 atoms, 24 k-points, bands at 11 k-points): 21 s on 16 vCPUs (Intel Xeon).", "Together these used 30 vCPU-minutes."]}}